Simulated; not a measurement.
{"formula": "La3Ru2Ge7", "space_group": "Cmmm", "property": "Bader charges", "method": {"name": "r²SCAN, with Bader's analysis of the density", "program": "our DFT code", "known_error": "In our tests on over 100 crystals, our DFT code's and VASP's mean charges of an element differed by 0.01 e in the median, and by about 0.3 e at most, in perchlorates, where our DFT code's match a calculation with all the electrons."}, "notes": ["Sites are numbered by element in the order of the structure's list, and are given only where an element's atoms differ by 0.05 e or more.", "A Bader charge is not an oxidation state: in a salt it's usually smaller, and in an alloy it also counts how the atoms share the space.", "Our own script averages the atoms' charges, and gives any maximum of the density on a bond between two like atoms of a non-metal or metalloid to those atoms.", "Electrons between the atoms, as in an electride, count as an atom's unless the density has a maximum there."], "structure": {"cell": {"a": 4.411, "b": 26.036, "c": 4.443}, "sites": [["La", "2a", 0, 0, 0], ["La", "4j", 0, 0.3162, 0.5], ["Ru", "4i", 0, 0.1266, 0], ["Ge", "2c", 0.5, 0, 0.5], ["Ge", "4i", 0, 0.2202, 0], ["Ge", "4i", 0, 0.4132, 0], ["Ge", "4j", 0, 0.0876, 0.5]], "relaxed_in": "r²SCAN", "starting_structure": "a calculated one from the Alexandria database"}, "values": {"mean_charges_e": {"La": 1.5, "Ru": -0.79, "Ge": -0.42}, "charges_of_unlike_sites_e": {"La1": 1.43, "La2": 1.53, "Ge1": -0.51, "Ge2": -0.76, "Ge3": -0.21, "Ge4": -0.24}, "mean_basin_volumes_Å3": {"La": 21.7, "Ru": 20.1, "Ge": 21.4}}, "ground_state": {"method": "r²SCAN", "program": "our DFT code", "energy_above_hull_meV_per_atom": 59, "magnetic_order": "none"}, "run_times": {"this_property": ["Our DFT code, r²SCAN single point with Bader charges (12 atoms, 495 k-points): 13 s on 16 vCPUs (AMD EPYC)."]}}